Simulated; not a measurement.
{"formula": "Dy3Ni6Ga2", "space_group": "Im-3m", "property": "orbital make-up of the electronic states", "method": {"name": "r²SCAN, with Löwdin's projections of the states", "program": "our DFT code", "known_error": "In our tests on 61 crystals, our DFT code and VASP agreed within 0.05 eV on a centre and 1 point on a share nine times in ten, but another choice of orbitals often changes a share by 10 to 60% of itself, and typically moves a centre by 0.1 eV, or by 0.3 for an early metal's d and 0.7 for a metal's p."}, "notes": ["Our DFT code projects the states on free atoms' orbitals, made orthogonal by Löwdin's method, and our own script averages over energy, so counts and shares are approximate.", "A shell's centre is the mean energy of the middle 80% of its filled states, over all its element's atoms, and its marks are the means around their 10% and 90% points. Its count includes its share of the bonds, so a formally empty shell has one too.", "Energies are from the Fermi level, and states are counted down to −12 eV, or −17 for Dy 5d, Ga 4s and Ga 4p. A shell may have gaps between its marks, so its centre is a mean and needn't be a level. Weight in a distant band can pull a mark far out, and the centre too.", "Densities of states are of both spins, and are converged to about 5%, except beside narrow peaks and in dips. Those at the Fermi level are averaged over about 0.1 eV, so beside a steep edge they take in its tail.", "The rest of the states lies in shells that aren't named, such as most elements' outer s, or in no orbital, as between the atoms. Most metals' empty p shells aren't projected on, so their neighbours' counts and shares take in part of that weight.", "The d shell of Dy is wide enough to take in part of the neighbours' states, so its weight in the filled states and at the Fermi level can be too high.", "The remaining notes are on the crystal's structure and ground state.", "Dy is calculated as trivalent, with its 4f electrons held in the core, so their moment and levels are left out. Its PAW file is pslibrary's, regenerated with an added f projector that was set by agreement with VASP."], "structure": {"cell": {"a": 8.816}, "sites": [["Dy", "12e", 0.2928, 0, 0], ["Ni", "24h", 0, 0.3359, 0.3359], ["Ga", "8c", 0.25, 0.25, 0.25]], "relaxed_in": "r²SCAN", "starting_structure": "a calculated one from the Materials Project"}, "values": {"filled_shells": {"Dy 5d": {"electrons_per_atom": 2.3, "centre_eV": -2.51, "lower_mark_eV": -5.8, "upper_mark_eV": -0.5}, "Ni 3d": {"electrons_per_atom": 8.9, "centre_eV": -2.03, "lower_mark_eV": -3.3, "upper_mark_eV": -1.0}, "Ga 4s": {"electrons_per_atom": 1.2, "centre_eV": -7.37, "lower_mark_eV": -8.7, "upper_mark_eV": -3.0}, "Ga 4p": {"electrons_per_atom": 2.5, "centre_eV": -3.31, "lower_mark_eV": -5.4, "upper_mark_eV": -0.8}}, "states_at_the_fermi_level_per_eV_per_atom": 0.65, "mean_states_per_eV_per_atom_in_ranges_from_the_fermi_level": {"−1.5 to 0 eV": 1.28, "−0.3 to 0 eV": 0.55, "0 to 0.3 eV": 0.55, "0 to 1.5 eV": 0.56}, "shares_at_the_fermi_level_percent": {"Ni 3d": 37, "Dy 5d": 31, "Ga 4p": 18, "Ga 4s": 1, "the rest": 13}, "states_at_the_fermi_level_per_eV_per_atom_of_its_element": {"Dy 5d": 0.74, "Ni 3d": 0.44, "Ga 4s": 0.046, "Ga 4p": 0.65}}, "ground_state": {"method": "r²SCAN", "program": "our DFT code", "energy_above_hull_meV_per_atom": 0, "magnetic_order_without_4f_moments": "none"}, "notes_on_the_results": {"notes": ["Within 1.5 eV of the Fermi level the density of states, per eV and atom and averaged over about 0.1 eV, is highest (2.99) at −1.25 eV. It stays above half of that from −2.98 to −0.93 eV, which reaches beyond those 1.5 eV. Within 1.5 eV of the Fermi level it is lowest (0.18) at +1.05 eV."]}, "run_times": {"this_property": ["Our DFT code, r²SCAN single point with density of states (22 atoms, 6×6×6 k-mesh, 11×11×11 k-mesh for the density of states): 36 s on 16 vCPUs (AMD EPYC)."]}}